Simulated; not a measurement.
{"formula": "Ba3GdInS6", "space_group": "R-3c", "property": "magnetic ordering temperature, exchange couplings and magnons", "method": {"name": "r²SCAN+rVV10 fit to collinear orders' energies, with a classical Monte Carlo", "program": "The DFT code and UppASD 6.0.2", "known_error": "Our tests had too few crystals with such spins to give its error."}, "notes": ["These values belong to the calculated collinear order, which may well not be the real one, and another order would have others.", "The couplings are from the energies of collinear orders, with the relaxed crystal held. 10 runs were made, in cells of up to 44 atoms. The k-meshes have 8 to 27 points.", "The remaining notes are on the crystal's structure and ground state.", "The gap in r²SCAN+rVV10 is typically 20 to 30% too narrow, by our tests.", "r²SCAN+rVV10 can choose the wrong magnetic order, or give one to a crystal that really has none."], "caution": "Some of these results are doubtful; see the notes after them.", "values": {"curie_temperature_K": null}, "structure": {"cell": {"a": 12.107, "c": 13.84}, "sites": [["Ba", "18e", 0.3805, 0, 0.25], ["Gd", "6a", 0, 0, 0.25], ["In", "6b", 0, 0, 0], ["S", "36f", 0.0274, 0.1841, 0.3836]], "relaxed_in": "r²SCAN+rVV10", "starting_structure": "a measured one from the Crystallography Open Database"}, "ground_state": {"method": "r²SCAN+rVV10", "program": "dft", "energy_above_hull_meV_per_atom": 0, "magnetic_order": "ferromagnetic", "kind_of_order_is_decided_in_this_method": false}, "notes_on_the_results": {"notes": ["The fit is too poor for any of the figures below to be given as a value. Such a misfit comes from couplings of more than two spins, from orbitals that are filled differently in different orders, or from longer couplings than could be fitted.", "They are fitted to E = −Σ J e·e over pairs of unit vectors, so a positive J favours parallel spins. There are 3 couplings, out to 8.4 Å, which take in those of longer bonds. Of the couplings, 2 are too small to tell from none, and taken as none. The fit misses the energies by 0.02 meV per spin, where those energies span 0.06 meV per spin. The spins are Gd 7.0 μB, by the orders' net moments.", "No coupling reaches 0.01 meV, so its spins are as good as free, and there are no values.", "The remaining notes are on the crystal's structure and ground state.", "The magnetic order is undecided, since the lowest states are too close to rank with confidence."]}, "run_times": {"this_property": ["r²SCAN+rVV10 single point, 10 runs (spin-polarised): from 13 s (22 atoms, 3×3×3 k-mesh) to 35 s (44 atoms, 8 k-points) on 16 vCPUs, summing to 3.4 min."]}}